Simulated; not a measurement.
{"material": "amorphous Y₂O₃", "defect": "Y vacancy", "method": "These results are calculated by density functional theory, in the hybrid HSE06 unless a key names another functional. The film is modelled by 6 periodic cells, with no surface, which were chosen from 12 for a low energy and a wide gap. First the learned potential PET-MAD-S 1.6 quenched them from the melt at about 600 K/ps, with springs to keep hot anions from pairing. r²SCAN then aged each by keeping whichever of over 100 local disturbances lowered it, and r²SCAN+rVV10 relaxed it to zero stress. Plain r²SCAN then relaxed its atoms once more. Each site is a random Y atom of a cell. The film only relaxes about the defect, and isn't melted or annealed with it. The search can move the defect by a bond or more, and to another place at each charge. Our plane-wave PAW DFT code relaxed each charge at fixed volume and spin, first in r²SCAN (500 eV) from distorted starts and from the neighbouring charges' structures, and then in HSE06 (450 eV) from the best of those, at the k-point (¼, ¼, ¼), with Γ too for the band edges. Spin–orbit coupling and zero-point motion are left out. Charged cells have Kumagai and Oba's correction, and vertical levels that of Gake et al., both in our own code, with the film's dielectric constants from perturbation theory in r²SCAN, at Γ in one to three of its cells.", "known_error": "In our tests, mostly on vacancies, H and main-group guests in oxides and nitrides, a site's thermodynamic level in HSE06 moved by 0.05 eV in VASP at the same structures (root mean square), by 0.2 in a cell four times as large, and by 0.2 with 60% more starts, which moved a mean of six sites by 0.1. Most hardly moved, and a few by 1 eV or more. Those starts moved HSE06's vertical levels by 0.4 eV, and formation energies in both HSE06 and r²SCAN by 0.2, apart from two sites in Si₃N₄. Where we compared them, HSE06's gaps of such cells lay from about 1.5 eV under measured ones (SiO₂ and AlN) to about 1 over (Nb₂O₅), so whether a level near an edge is in a real film's gap isn't settled.", "check_against_measurements": "In HSE06, eleven vertical levels in amorphous oxides were 0.9 eV from measured absorption, photoemission and detrapping energies (root mean square), which misses our bar of 0.6, though an absorption also has the attraction that these leave out. The error in a change was 1.2 eV, against 2.1 for predicting none. HSE06's thermodynamic levels in two silicate glasses failed against redox potentials in melts: under 80% of pairs were in order, and changes were worse than predicting none. A melt compensates each charge and these cells don't, and the errors follow the defect's charge, by about 1 eV for each unit.", "definitions": "A level is the Fermi level at which two relaxed charges are equal in energy, whatever barrier lies between them. A vertical level keeps the atoms of its first charge, and has no attraction between electron and hole. Each method's edges are its own highest filled and lowest empty levels of the same cell with nothing added. They can be tail states, and they and the film's own traps can lie on the miscoordinated atoms that a fast quench leaves. U is the level at which a charge gains an electron less that at which it loses one. It is given only at sites where every carrier is on or beside the defect, so its mean needn't be the difference of the mean levels. A carrier counts as spread if under about half of it lies in a sphere of 15 atoms' volume. So small a cell can't hold a shallow, hydrogen-like state. A state with no unpaired electron is spin-restricted. Each method has its own state of each charge, which is the lowest that it found, except that one with a spread carrier has to be 0.7 eV lower to count, and one with a carrier trapped elsewhere 0.5 eV. Charges that weren't tried can be lower, as the film itself can trap further carriers. A bond is any contact within 0.45 Å of the covalent radii's sum that no third atom bridges at over 80°. Formation energies have the Fermi level at the method's own valence edge, and exchange atoms with hcp Y. They leave out what the glass itself gained, where undoing the defect shows a gain.", "charges_tried": ["−1", "−2", "−3"], "sites": 5, "further_sites_left_out_as_their_cells_began_to_crystallise_in_the_search": ["site 1 of 6"], "levels": [{"charges": "−1/−2", "above_valence_edge_in_hse06_ev": {"mean": 1.97, "standard_deviation": 0.35, "sites": 5}, "below_conduction_edge_in_hse06_ev": {"mean": 3.18, "standard_deviation": 0.29, "sites": 5}, "above_valence_edge_by_site_in_hse06_ev": [1.79, 2.56, 1.97, 1.89, 1.65], "above_valence_edge_where_all_carriers_are_on_or_beside_the_defect_in_hse06_ev": {"mean": 2.05, "standard_deviation": 0.35, "sites": 4}, "above_valence_edge_in_r2scan_ev": {"mean": 0.98, "standard_deviation": 0.34, "sites": 5}, "notes_on_hse06": ["At 1 of the 5 sites a carrier lies mainly on the film's atoms beyond the defect's first neighbours at charge −1 and −2, in a trap that the film has anyway or that the defect made, or the defect has moved."]}, {"charges": "−2/−3", "above_valence_edge_in_hse06_ev": {"mean": 1.58, "standard_deviation": 0.28, "sites": 5}, "below_conduction_edge_in_hse06_ev": {"mean": 3.58, "standard_deviation": 0.24, "sites": 5}, "above_valence_edge_by_site_in_hse06_ev": [1.59, 2.0, 1.22, 1.6, 1.48], "above_valence_edge_where_all_carriers_are_on_or_beside_the_defect_in_hse06_ev": {"mean": 1.6, "standard_deviation": 0.32, "sites": 4}, "above_valence_edge_in_r2scan_ev": {"mean": 0.92, "standard_deviation": 0.36, "sites": 5}, "notes_on_hse06": ["At 1 of the 5 sites a carrier lies mainly on the film's atoms beyond the defect's first neighbours at charge −2, in a trap that the film has anyway or that the defect made, or the defect has moved."]}, {"charges": "−1/−3", "above_valence_edge_in_hse06_ev": {"mean": 1.78, "standard_deviation": 0.29, "sites": 5}, "below_conduction_edge_in_hse06_ev": {"mean": 3.38, "standard_deviation": 0.24, "sites": 5}, "above_valence_edge_by_site_in_hse06_ev": [1.69, 2.28, 1.6, 1.75, 1.57], "above_valence_edge_where_all_carriers_are_on_or_beside_the_defect_in_hse06_ev": {"mean": 1.83, "standard_deviation": 0.31, "sites": 4}, "above_valence_edge_in_r2scan_ev": {"mean": 0.95, "standard_deviation": 0.34, "sites": 5}, "notes_on_hse06": ["At 1 of the 5 sites a carrier lies mainly on the film's atoms beyond the defect's first neighbours at charge −1, in a trap that the film has anyway or that the defect made, or the defect has moved."]}], "vertical_levels": [{"from_charge": "−1", "to_charge": "−2", "above_valence_edge_in_hse06_ev": {"mean": 5.58, "sites": 1}, "below_conduction_edge_in_hse06_ev": {"mean": -0.57, "sites": 1}, "above_valence_edge_by_site_in_hse06_ev": [null, null, null, 5.58, null], "notes_on_hse06": ["At 4 of the 5 sites there is no value, as a carrier lay away from the defect, the orbital nearest the gap wasn't the defect's, the changed state wasn't found on it, or a calculation failed. The mean leaves such sites out.", "At 1 of the 5 sites it lies within the conduction band."]}, {"from_charge": "−2", "to_charge": "−1", "above_valence_edge_in_hse06_ev": {"mean": 0.08, "sites": 1}, "below_conduction_edge_in_hse06_ev": {"mean": 5.14, "sites": 1}, "above_valence_edge_by_site_in_hse06_ev": [0.08, null, null, null, null], "notes_on_hse06": ["At 4 of the 5 sites there is no value, as a carrier lay away from the defect, the orbital nearest the gap wasn't the defect's, the changed state wasn't found on it, or a calculation failed. The mean leaves such sites out."]}, {"from_charge": "−2", "to_charge": "−3", "above_valence_edge_in_hse06_ev": {"mean": 3.41, "standard_deviation": 0.65, "sites": 4}, "below_conduction_edge_in_hse06_ev": {"mean": 1.75, "standard_deviation": 0.6, "sites": 4}, "above_valence_edge_by_site_in_hse06_ev": [3.14, 4.36, 2.86, 3.31, null], "notes_on_hse06": ["At 1 of the 5 sites there is no value, as a carrier lay away from the defect, the orbital nearest the gap wasn't the defect's, the changed state wasn't found on it, or a calculation failed. The mean leaves such sites out."]}, {"from_charge": "−3", "to_charge": "−2", "above_valence_edge_in_hse06_ev": {"mean": 0.34, "standard_deviation": 0.05, "sites": 3}, "below_conduction_edge_in_hse06_ev": {"mean": 4.83, "standard_deviation": 0.11, "sites": 3}, "above_valence_edge_by_site_in_hse06_ev": [0.33, 0.39, null, 0.3, null], "notes_on_hse06": ["At 2 of the 5 sites there is no value, as a carrier lay away from the defect, the orbital nearest the gap wasn't the defect's, the changed state wasn't found on it, or a calculation failed. The mean leaves such sites out."]}], "u_by_charge_in_hse06_ev": {"−2": {"mean": -0.45, "standard_deviation": 0.25, "sites": 4}}, "states_in_hse06": [{"charge": "−1", "sites_by_where_its_carriers_lie": {"on or beside the defect": 4, "some trapped elsewhere in the film": 1}, "sites_where_it_is_the_lowest_of_the_charges_tried_somewhere_in_the_gap": 5, "sites_by_unpaired_electrons": {"0": 5}, "sites_with_a_new_bond_between_anions": {"O–O": 5}, "formation_energy_in_r2scan_ev": {"mean": 11.82, "standard_deviation": 0.74, "sites": 5}}, {"charge": "−2", "sites_by_where_its_carriers_lie": {"on or beside the defect": 4, "some trapped elsewhere in the film": 1}, "sites_where_it_is_the_lowest_of_the_charges_tried_somewhere_in_the_gap": 0, "sites_by_unpaired_electrons": {"1": 5}, "sites_by_element_with_most_spin": {"O": 5}, "formation_energy_in_r2scan_ev": {"mean": 12.79, "standard_deviation": 0.68, "sites": 5}}, {"charge": "−3", "sites_where_it_is_the_lowest_of_the_charges_tried_somewhere_in_the_gap": 5, "sites_by_unpaired_electrons": {"0": 5}, "formation_energy_in_r2scan_ev": {"mean": 13.72, "standard_deviation": 0.63, "sites": 5}}], "film": {"cells": 6, "atoms_in_a_cell": {"O": 63, "Y": 42}, "atoms_of_all_its_cells_by_number_of_bonds_in_r2scan": {"O": {"3": 35, "4": 296, "5": 45, "6": 2}, "Y": {"5": 39, "6": 160, "7": 53}}, "density_in_r2scan_rvv10_g_per_cm3": 5.09, "static_dielectric_constant_in_r2scan": 17.94, "electronic_dielectric_constant_in_r2scan": 3.91, "gap_in_hse06_ev": 5.2, "gap_in_r2scan_ev": 4.19, "cells_found_to_trap_one_hole_stably_with_nothing_added_in_hse06": "6 of 6", "level_of_that_hole_above_valence_edge_in_hse06_ev": {"mean": 0.88, "standard_deviation": 0.12, "sites": 6}, "cells_found_to_trap_one_electron_stably_with_nothing_added_in_hse06": "6 of 6", "level_of_that_electron_above_valence_edge_in_hse06_ev": {"mean": 4.74, "standard_deviation": 0.13, "sites": 6}}, "run_times": ["a batch of r²SCAN relaxations in our DFT code, 128 runs (104 to 105 atoms): 16 to 1,080 s each on 16 vCPUs (AMD EPYC, Intel Xeon).", "a batch of r²SCAN single points in our DFT code, 6 runs (105 atoms): 10 to 14 s each on 16 vCPUs (AMD EPYC).", "a batch of HSE06 relaxations in our DFT code, 49 runs (104 to 105 atoms): 95 to 2,486 s each on 16 vCPUs (AMD EPYC, Intel Xeon).", "a batch of HSE06 single points in our DFT code, 11 runs (104 to 105 atoms): 34 to 1,132 s each on 16 vCPUs (AMD EPYC)."]}